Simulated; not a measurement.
{"formula": "Ga2S3", "space_group": "Cc", "property": "Seebeck coefficient against doping and temperature", "of": {"carriers": "holes"}, "method": {"name": "Boltzmann equation at a constant relaxation time, on HSE06's bands with spin–orbit coupling, as our own script fitted them to its levels and r²SCAN's", "program": "The DFT code and BoltzTraP2 26.3.1", "known_error": "In our only tests with gaps over 1 eV in r²SCAN, on three oxides and TiCoSb, whose gaps reach 2.2 eV, it fell short of all 14 measured coefficients, typically by a third."}, "notes": ["BoltzTraP2 interpolated the bands from 324 k-points that symmetry leaves distinct, and misses further points near the edges by about 1 meV.", "Each mass is that of one parabolic band with as many holes and the same conductivity or Seebeck coefficient.", "The values without an axis are for grains of all orientations side by side. In so low a symmetry the axes are the conductivity's principal ones, which are found anew at each doping and temperature.", "While one sign of carrier conducts, the coefficient depends on how the relaxation time changes with energy, and not on its length. The second set of values has scattering in proportion to the density of states, which in doped crystals missed measurements by more, nearly always falling short, and sometimes had the wrong sign.", "The highest power factor is sought among the dopings of 10¹⁷ to 10²¹ per cm³ that give the coefficient the carriers' own sign, and leave the Fermi level within 0.5 eV of the gap.", "Doping only moves the Fermi level in the static crystal's bands, which is crude at 10²¹ per cm³. Phonon drag and polarons are left out, and whether the crystal can be so doped or so heated isn't calculated.", "The remaining notes are on the crystal's structure and ground state.", "A crystal with this formula and space group has been made, but this one began from another, predicted structure, and needn't have the same arrangement of atoms.", "The gap in r²SCAN is typically 20 to 30% too narrow, by our tests."], "structure": {"cell": {"a": 6.416, "b": 11.271, "c": 6.377, "beta": 108.69}, "sites": [["Ga", "4a", 0, 0.0841, 0], ["Ga", "4a", 0.0325, 0.2531, 0.5038], ["S", "4a", 0.1381, 0.413, 0.3655], ["S", "4a", 0.1489, 0.251, 0.8872], ["S", "4a", 0.1527, 0.0795, 0.3826]], "relaxed_in": "r²SCAN", "starting_structure": "a calculated one from the Materials Project"}, "values": {"net_doping_per_cm3": [1e+18, 1e+19, 1e+20, 1e+21], "seebeck_coefficient_microvolt_per_K": {"300 K": [599, 402, 219, 74], "600 K": [699, 501, 306, 124], "900 K": [746, 548, 350, 160]}, "seebeck_coefficient_with_scattering_by_density_of_states_microvolt_per_K": {"300 K": [501, 305, 129, 32], "600 K": [622, 424, 232, 77], "900 K": [686, 488, 292, 115]}, "seebeck_coefficient_by_axis_microvolt_per_K": {"best conducting": {"300 K": [597, 400, 217, 73], "600 K": [696, 498, 302, 120], "900 K": [738, 540, 342, 149]}, "second": {"300 K": [593, 396, 211, 83], "600 K": [707, 509, 315, 152], "900 K": [788, 590, 394, 218]}, "third": {"300 K": [631, 435, 252, 69], "600 K": [720, 521, 324, 130], "900 K": [761, 563, 365, 171]}}, "conductivity_over_relaxation_time_1e18_per_ohm_m_s": {"300 K": [0.025, 0.24, 2.3, 16], "600 K": [0.017, 0.17, 1.6, 13], "900 K": [0.013, 0.13, 1.2, 10]}, "conductivity_over_relaxation_time_by_axis_1e18_per_ohm_m_s": {"best conducting": {"300 K": [0.061, 0.61, 5.6, 38], "600 K": [0.041, 0.41, 3.9, 31], "900 K": [0.03, 0.3, 2.9, 25]}, "second": {"300 K": [0.0078, 0.077, 0.71, 4.5], "600 K": [0.0051, 0.051, 0.5, 3.9], "900 K": [0.0044, 0.044, 0.43, 4.0]}, "third": {"300 K": [0.0049, 0.049, 0.48, 4.4], "600 K": [0.0042, 0.041, 0.41, 3.5], "900 K": [0.0034, 0.034, 0.34, 3.0]}}, "fermi_level_below_the_valence_band_top_eV": {"300 K": [-0.11, -0.05, 0.02, 0.12], "600 K": [-0.3, -0.18, -0.06, 0.09], "900 K": [-0.51, -0.33, -0.15, 0.06]}, "conductivity_mass_in_electron_masses": {"300 K": [1.1, 1.2, 1.2, 1.8], "600 K": [1.7, 1.7, 1.7, 2.2], "900 K": [2.2, 2.2, 2.3, 2.7]}, "seebeck_mass_in_electron_masses": {"300 K": [2.3, 2.3, 2.4, 2.5], "600 K": [2.5, 2.5, 2.5, 2.4], "900 K": [2.4, 2.4, 2.3, 2.2]}, "highest_power_factor_over_relaxation_time_1e10_W_per_m_K2_s": {"300 K": 13, "600 K": 22, "900 K": 27}, "doping_at_that_power_factor_per_cm3": {"300 K": 3e+20, "600 K": 5e+20, "900 K": 7e+20}, "seebeck_coefficient_at_that_power_factor_microvolt_per_K": {"300 K": 144, "600 K": 176, "900 K": 184}, "gap_of_these_bands_eV": 3.08}, "ground_state": {"method": "r²SCAN", "program": "dft", "energy_above_hull_meV_per_atom": 0, "magnetic_order": "none"}, "notes_on_the_results": {"notes": ["The bands are r²SCAN's, corrected by a fit to HSE06's own levels at 41 k-points. Near the edges the fit misses a point that is left out of it by about 4 meV, on average.", "The bands have a gap of 3.08 eV, against a gap of 2.46 eV in r²SCAN with spin–orbit coupling.", "Within 0.3 eV of their top, the valence bands have maxima at Γ (one valley) and at Γ (one valley, 0.23 eV lower)."]}, "run_times": {"this_property": ["r²SCAN+SOC single point with band energies, 7 runs (10 atoms, 36 k-points): from 11 s (bands at 10 k-points) to 47 s (bands at 106 k-points) on 16 vCPUs (Intel Xeon), summing to 3.4 min.", "Gaussian-process model of a hybrid's correction to the bands, 3 runs: 3 s each on 4 vCPUs (Intel Xeon), summing to 9 s.", "HSE06+SOC single point with band energies, 2 runs (10 atoms, 3×3×3 k-mesh, light settings): 4.0 min (bands at 13 k-points) and 4.3 min (bands at 18 k-points) on 16 vCPUs (Intel Xeon).", "BoltzTraP2, band interpolation and Boltzmann transport (10 atoms, 18 bands, 324 irreducible k-points): 8 s on 4 vCPUs (Intel Xeon).", "BoltzTraP2, band interpolation and search for valleys (10 atoms, 18 bands, 324 irreducible k-points): 4 s on 4 vCPUs (Intel Xeon).", "Together these used 3.1 vCPU-hours."]}}